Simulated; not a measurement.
{"formula": "YbRu4B4", "space_group": "I4_1/acd", "property": "magnetic ground state among collinear orders", "method": {"name": "r²SCAN", "program": "dft", "known_error": "On compounds of Ce, Yb and the actinides in our tests, it told rightly whether a magnet has a net moment or is an antiferromagnet in 29 of 41, and gave moments to 30 of 43 that have no magnetic order. Its competing phases and elements may have used any of our builds. Put on one zero, their energies agreed within 0.13 meV per atom in nine of ten, but about one magnetic run in fifty ended in another state."}, "notes": ["The moments are spins alone, and a site's is that within a sphere whose radius is about 0.4 of its atom's shortest bond.", "The values with spin–orbit coupling rest on a further run, with no atom moved and the spins started along c. All the others leave it out.", "r²SCAN binds trivalent Yb too weakly, by about 0.6 eV for each Yb atom beyond its usual error, and divalent YbCl₂ by 0.4, in our tests against measurement. It also puts Yb's filled 4f levels too high, which narrows the gap of a compound of divalent Yb or closes it.", "r²SCAN can give a metal moments that are too large, or that the real one lacks, and can choose the wrong order."], "caution": "Some of these results are doubtful; see the notes after them.", "values": {"magnetic_order": "antiferromagnetic", "kind_of_order_is_decided_in_this_method": false, "net_moment_μB_per_formula_unit": 0.0, "site_moments_μB": {"Yb": [0.51, -0.51]}, "with_spin_orbit": {"sizes_of_spin_moments_μB": {"Yb": 0.39}}, "without_it_on_the_same_k_points": {"sizes_of_spin_moments_μB": {"Yb": 0.51}}, "list_of_orders": [{"order": "the ground state's order (spins opposed in all of the Yb–Yb pairs at 5.25 Å, half at 5.27 Å and all at 7.49 Å)", "energy_meV_per_magnetic_atom": -4.9}, {"order": "spins opposed in none of the Yb–Yb pairs at 5.25 Å, all at 5.27 Å and none at 7.49 Å", "energy_meV_per_magnetic_atom": -3.2}, {"order": "spins opposed in none of the Yb–Yb pairs at 5.25 Å, half at 5.27 Å and all at 7.49 Å", "energy_meV_per_magnetic_atom": -2.9}, {"order": "spins opposed in all of the Yb–Yb pairs at 5.25 Å, half at 5.27 Å and none at 7.49 Å", "energy_meV_per_magnetic_atom": -2.5}, {"order": "parallel spins", "energy_meV_per_magnetic_atom": 0}]}, "structure": {"origin_choice": 2, "cell": {"a": 7.424, "c": 14.982}, "sites": [["Yb", "8b", 0, 0.25, 0.125], ["Ru", "32g", 0.1149, 0.1001, 0.4369], ["B", "32g", 0.139, 0.0825, 0.2939]], "relaxed_in": "r²SCAN", "starting_structure": "a calculated one from the Materials Project"}, "ground_state": {"method": "r²SCAN", "program": "dft", "energy_above_hull_meV_per_atom": 11}, "notes_on_the_results": {"notes": ["By their coarse meshes of k-points, the list's energies can be several meV off.", "The magnetic order is undecided, since the lowest states are too close to rank with confidence. One of them has a net moment of 0.4 μB per formula unit, and the values are for another. Spins are opposed in all of the Yb–Yb pairs at 5.25 Å and in half at 5.27 Å. The spins form (101) layers 1.7 Å apart, two up and two down.", "This is the lowest state found from ten collinear starts. The list's distances and energies, per Yb, are from rougher runs with fewer k-points, on the structure relaxed from parallel spins. With the full k-points, and relaxed only where that promised a gain, this state lies 5.1 meV per Yb below parallel spins. Relaxing this order promised next to no gain, so its structure is the one to which the parallel start relaxed. The list leaves out further states, from −2.4 up."]}}